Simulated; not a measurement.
{"formula": "Cs2CdGe3S8", "space_group": "P2_12_12_1", "property": "relaxed structure and ground state", "method": {"name": "BEEF-vdW", "program": "VASP 6.6.1", "in_general": "The crystal is relaxed with density functional theory in VASP, a plane-wave PAW code, using BEEF-vdW, a nonlocal van der Waals functional that was trained on molecules, solids and surfaces, with spin. DFT starts from a learned potential's guess (PET-MAD or PET-OMat) where that lies near the starting structure, and from the starting structure too where the guess goes far. A few collinear magnetic orders are tried wherever a moment survives, and the relaxation keeps the starting symmetry unless such an order lowers it. All this is at 0 K, for perfectly ordered crystals, without zero-point energy, spin–orbit coupling or a Hubbard U. VASP gives the energies, forces and stresses, and our own optimiser moves the atoms and the cell, with the stress corrected for the finite cutoff."}, "structure": {"cell": {"a": 7.618, "b": 13.367, "c": 17.5}, "sites": [["Cs", "4a", 0.2252, 0.2041, 0.3482], ["Cs", "4a", 0.2468, 0.1349, 0.9438], ["Cd", "4a", 0.0263, 0.995, 0.6506], ["Ge", "4a", 0.0297, 0.5326, 0.3467], ["Ge", "4a", 0.2297, 0.5447, 0.6782], ["Ge", "4a", 0.2394, 0.55, 0.0185], ["S", "4a", 0.0006, 0.1111, 0.7676], ["S", "4a", 0.0124, 0.4298, 0.2401], ["S", "4a", 0.0069, 0.1064, 0.529], ["S", "4a", 0.0153, 0.4209, 0.4484], ["S", "4a", 0.2101, 0.1251, 0.15], ["S", "4a", 0.2086, 0.3826, 0.6361], ["S", "4a", 0.2331, 0.387, 0.0591], ["S", "4a", 0.2361, 0.3726, 0.8458]], "relaxed_in": "BEEF-vdW", "starting_structure": "a measured one from the Crystallography Open Database", "before_relaxation": {"space_group": "P2_12_12_1", "cell": {"a": 7.419, "b": 12.51, "c": 17.084}, "sites": [["Cs", "4a", 0.231, 0.1928, 0.3487], ["Cs", "4a", 0.2479, 0.1322, 0.9452], ["Cd", "4a", 0.0298, 0.9992, 0.6518], ["Ge", "4a", 0.029, 0.5297, 0.3461], ["Ge", "4a", 0.2315, 0.5481, 0.6774], ["Ge", "4a", 0.239, 0.5552, 0.0172], ["S", "4a", 0.0041, 0.1182, 0.7701], ["S", "4a", 0.009, 0.4218, 0.2393], ["S", "4a", 0.0097, 0.1158, 0.5307], ["S", "4a", 0.0124, 0.4124, 0.448], ["S", "4a", 0.2104, 0.1294, 0.15], ["S", "4a", 0.2138, 0.3768, 0.6371], ["S", "4a", 0.2323, 0.3833, 0.056], ["S", "4a", 0.2336, 0.3716, 0.8437]]}}, "values": {"volume_Å3_per_atom": 31.82, "density_g_per_cm3": 3.18, "formation_energy_eV_per_atom": -0.747, "band_gap_eV": 2.32, "least_direct_gap_eV": 2.32, "magnetic_order": "none"}, "measured": ["Measured at an unlisted temperature: a = 7.419 Å, b = 12.510 Å and c = 17.084 Å (Morris et al., Chemistry of Materials, 2013; COD 4001809). The relaxed volume is 12.4% larger. In the measured cell, the relaxed fractional coordinates put every atom within 0.15 Å of its measured place."], "notes_on_the_results": {"notes": ["Relaxed Cs₂CdGe₃S₈: space group P2_12_12_1, 56 atoms in the primitive cell, 31.82 Å³ per atom, 3.18 g/cm³", "Neighbours: Cs1 has 9 S at 3.63 to 4.37 Å [1 more S at 4.51 Å]. Cs2 has 9 S at 3.61 to 4.02 Å. Cd has 4 S (1 at 2.57, 2 at 2.58 and 1 at 2.60 Å) [CdS₄ tetrahedron, angles 102 to 116°]. Ge1, Ge2 and Ge3 have 4 S at 2.18 to 2.33 Å [GeS₄ tetrahedron, angles 95 to 118°]. S1 and S5 have 1 Ge at 2.18 to 2.21 Å, 1 Cd at 2.57 to 2.58 Å (Ge–S–Cd 99 to 107°) and 2 Cs at 3.62 to 3.82 Å. S2 and S7 have 2 Ge at 2.27 to 2.32 Å (84 to 104° apart) and 3 Cs at 3.72 to 4.37 Å. S3 has 1 Ge at 2.19 Å, 1 Cd at 2.60 Å (Ge–S–Cd 99°) and 3 Cs (1 at 3.80, 1 at 3.95 and 1 at 4.02 Å). S4 and S6 have 2 Ge at 2.27 to 2.33 Å (85 to 105° apart) and 2 Cs at 3.75 to 4.11 Å. S8 has 1 Ge at 2.19 Å, 1 Cd at 2.58 Å (Ge–S–Cd 105°) and 1 Cs at 3.61 Å. The shortest Ge–Ge distance is 3.08 Å and Cd–Ge 3.64 Å.", "Formation energy: −0.747 eV per atom, from bcc Cs (space group Im-3m), hcp Cd (space group P6_3/mmc), Ge (space group Fd-3m) and orthorhombic S₈ (space group Fddd).", "Magnetism: no moments survive from a start with parallel spins.", "Band gap (BEEF-vdW): 2.32 eV, direct, at Γ."]}, "run_times": {"this_calculation": ["The learned potential PET-MAD, first guess at the structure, which DFT may not use (56 atoms): 31 s on 4 vCPUs (Intel Xeon).", "VASP, BEEF-vdW single point, 2 runs (56 atoms): 10 min (4 k-points, spin-polarised, light settings) and 20 min (16 k-points) on 32 vCPUs.", "The learned potential PET-OMat, finite-difference Hessian to precondition DFT's relaxation (56 atoms): 23 s on 4 vCPUs (AMD EPYC).", "VASP, BEEF-vdW relaxation (56 atoms, 4 k-points, 3 steps): 25 min on 32 vCPUs (AMD EPYC).", "VASP, BEEF-vdW single point with band energies (56 atoms, 6 k-points, bands at 48 k-points): 58 min on 32 vCPUs (AMD EPYC).", "Together these used 61 vCPU-hours."]}}